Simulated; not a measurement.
{"formula": "Ca4Tl3Sn", "space_group": "P4/mmm", "property": "optical response and colour of a metal", "method": {"name": "r²SCAN", "program": "dft", "known_error": "In our tests on 21 metals, its reflectance near 633 nm missed the measured one by 4 percentage points in the median, but by 19 to 28 in copper, TiN and AuAl₂, and in an earlier test by 38 in VN."}, "notes": ["The spectrum is that of independent particles, without local fields or spin–orbit coupling. The free electrons' damping isn't calculated, but taken as 0.1 eV. The transitions between bands are smeared by 0.1 eV, and their lifetimes, which would smooth peaks and dips, are left out.", "A reflectance is a flat surface's at normal incidence, and the colour is that of its mirror reflection in daylight. They and ε are means over polarisations. The film is free-standing and has that mean ε, and the sunlight is AM1.5G. The sphere is far smaller than the wavelength, and a value for a range is a mean over photon energy.", "The lowest plasmon is taken as the first energy at which ε₁ rises through zero with an ε₂ under 2, or under 5 if that zero is sharp. The strongest peak of energy loss can lie far higher. Over 8 eV ε₁ often grazes zero, so the plasmon can be many eV wide, and another zero could have counted. Its energy hasn't been tested against measurement."], "values": {"unscreened_plasma_energy_of_free_electrons_eV": 6.07, "least_unscreened_plasma_energy_over_polarisations_eV": 5.69, "polarisation_of_plasmon_and_onset": "none, as they are those of the mean ε", "lowest_plasmon_eV": 10.75, "interband_onset_eV": null, "reflectance_percent": {"450 nm": 48, "550 nm": 64, "633 nm": 77, "650 nm": 78}, "permittivity_at_633_nm": {"ε1": -11, "ε2": 6.3}, "interband_ε2": {"0.5 eV": 59, "0.75 eV": 25, "1 eV": 22, "1.25 eV": 17, "1.5 eV": 11, "2 eV": 5.6, "3 eV": 7.5, "5 eV": 5.6}, "plasmonic_quality_−ε1/ε2_at_633_nm": 1.8, "colour_CIELAB": {"L*": 84, "a*": 6, "b*": 16, "C*": 17}, "sunlight_absorbed_by_an_opaque_piece_percent": 26, "daylight_through_a_10_nm_film_percent": 50, "width_of_hyperbolic_range_eV": 0.0, "absorption_of_a_small_sphere_in_water_um2_per_um3": {"400 to 700 nm": 33, "700 to 1350 nm": 3.4}, "mean_interband_ε2_from_800_to_2500_nm": 23}, "structure": {"cell": {"a": 3.858, "c": 15.401}, "sites": [["Ca", "2g", 0, 0, 0.1249], ["Ca", "2g", 0, 0, 0.377], ["Tl", "1c", 0.5, 0.5, 0], ["Tl", "2h", 0.5, 0.5, 0.2489], ["Sn", "1d", 0.5, 0.5, 0.5]], "relaxed_in": "r²SCAN", "starting_structure": "a calculated one from the Alexandria database"}, "ground_state": {"method": "r²SCAN", "program": "dft", "energy_above_hull_meV_per_atom": 22, "magnetic_order": "none"}, "notes_on_the_results": {"notes": ["The free electrons' plasma energy is 6.07 eV (6.3 across c and 5.7 along c). With the transitions between bands, the lowest plasmon lies at 10.75 eV, where the mean ε₁ rises through zero and ε₂, with the free electrons' part, is 0.32.", "Up to 8 eV, the mean ε₂ of the transitions between bands has local peaks of 7.5 at 3.0 eV, 5.8 at 5.1 eV and 2.4 at 7.2 eV. It is already over 1 at 0.3 eV, the lowest energy that is looked at, so no onset is given. A clear window, in which it stays under 1 just above the plasmon, is looked for only where the plasmon lies under 5 eV.", "At 633 nm, depending on the polarisation, it reflects 79% across c and 73% along c, a contrast of 6 points.", "The absorption of a small sphere of it in water has no strong, clear peak between 0.5 and 5 eV, but rises to 83 μm² per μm³ by 5 eV. The sphere's plasmon needs ε₁ near −3.5 and a small ε₂."]}, "run_times": {"this_property": ["r²SCAN single point with independent-particle optics (8 atoms, 256 k-points, 128-point k-mesh for the optics, 133 bands, k·p interpolation between the k-points): 39 s on 4 vCPUs (AMD EPYC)."]}}